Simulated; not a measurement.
{"case": "Cu as an interstitial at the interface of TiSi(111) on Si(001)", "method": "The results below are calculated by density functional theory, and not measured. Each follows the name of its functional. The learned potential PET-MAD relaxed 291 starting structures. From its lowest, the roomiest holes, forms found in other regions and displacements of the best, r²SCAN in our DFT code (PAW, 500 eV, Gaussian smearing of 0.1 eV) relaxed 41 to 0.02 eV/Å on a shifted 3×2 k-mesh, and gave the listed sites' values on 6×4. The slab has a dipole correction. Its two ends are held, at the distance that PET-MAD's relaxation or else the clean cell gave, unless r²SCAN's stress across it was over 0.3 GPa and so reset that. HSE06, also in our DFT code, ran on the whole cell at r²SCAN's structures. Its value is its difference from r²SCAN on 3×2, added to r²SCAN's. Taking that on 2×1 instead moves the energies and shifts that are given by up to 0.05 eV. For 5 of HSE06's sites our DFT code warned that a state with a gap or unpaired electrons might lie lower, which wasn't pursued. Band edges are the bulk crystal's in the same functional, placed in the cell by the potential at its atoms. For the lower density, only each region's lowest site, and any undistorted rival of a distorted one, were relaxed again by r²SCAN in a wider cell, with spin where they had it and values on 2×3. The meshes leave a change of under about 0.03 eV between the densities unresolved. A site has spin only where a moment is given. Nothing has spin–orbit coupling.", "check_against_measurements": "This method failed its check against measurements: r²SCAN missed 14 segregation and partition energies at silicides and germanides by 0.46 eV (root mean square), against 0.28 eV for guessing zero, though nearly all of those rest on one study each and about half weren't at equilibrium. Its shifts at the lowest site missed 22 measured changes in the effective barrier, mostly at unknown densities of dopant, by 0.26 eV, against 0.29 eV for guessing no change, and had the right sign for only 11 of the 15 that were 0.1 eV or more. No measurement tested the segregation energy from the semiconductor's interior, which site is lowest, the barriers themselves, or any value in HSE06 or at the lower density.", "numerical_checks": "In 24 cases at contacts, r²SCAN single points in VASP came within 0.08 eV of our DFT code's for one segregation energy each and any shift, and a finer k-mesh moved those by up to 0.04 eV. A longer search found no lower site for that energy but for a form of Se in Si that only a dense sheet can take. A slab thinner by a fifth moved four dopants' energies at one contact by up to 0.07 eV from the semiconductor's interior and 0.13 eV from the metal's.", "limits": "This is one ordered interface at 0 K, with one dopant atom in each cell. It has no steps, dislocations, vacancies, clusters or second phases, which can dominate a real sample, and nothing tests whether so much of the dopant would dissolve.", "interface": "Calculated figures here are r²SCAN's, unless another method is named. TiSi (FeB type, space group Pnma, with a = 6.51, b = 3.63 and c = 4.99 Å before straining) is laid with its (111) face on Si(001), and its [1 0 −1] direction along the semiconductor's [1 0 0]. The semiconductor has r²SCAN's own lattice, and the contact is strained to fit it, by −0.3% along that direction and +1.3% across it, with a shear strain of 2.8%. This orientation was picked because it fits a small cell, and needn't be the one in which a real film grows. The Si ends in a plane of 6 Si, with 1 bond between those atoms. The next plane has 3 Si, and the one over it 4 Ti and 2 Si. The bonds from the semiconductor to the contact, up to 1.2 times the sum of the covalent radii, are 14 Si–Ti of 2.57 to 3.15 Å and 7 Si–Si of 2.34 to 2.54 Å. The slab has 29 Å of the semiconductor under 16 Å of the contact. The contact's far face is held on the strained crystal's sites, and is bare. Hydrogen closes every bond of the semiconductor's far face. The learned potential PET-MAD searched over where each crystal ends and how the two lie, with single atoms of Ti and Si added or removed, and r²SCAN relaxed 10 of its lowest structures. The lowest of those was taken. Short anneals with that potential then found no lower arrangement of the same atoms. The search may have missed a lower structure, and kept only abrupt ones, so any mixing or further reaction of the two crystals is left out. The structure wasn't compared with a measured one.", "definitions": "The segregation energy is that of the cell with Cu on the lowest site found at the interface, less that with it on the lowest found in one side's interior, both as an interstitial. It is negative where the dopant prefers the interface, which reaches from about 3.9 Å under the boundary to 3.5 Å over it. The boundary is the height at which Si, below, meets TiSi. The energies in sites count from that lowest site at the interface. Every cell is neutral and has one dopant, so in an interior too the dopants form a sheet. Its carriers can pass to the other side, 1 to 2 nm away, so that reference isn't a bulk crystal's at a set Fermi level. The shift is the doped cell's barrier for electrons less the clean cell's, from the electrostatic potential at the deep atoms of each side, so that it includes any band bending in the first 1 to 2 nm. The barrier for holes changes by as much the other way. A barrier lies between the Fermi level and a band edge of bulk Si, and is negative where the Fermi level is in that band. Cu was also tried in place of Si or Ti, with DFT only where the potential put that near the lowest. Sites that replace different atoms are compared at the chemical potentials that the crystals Si and TiSi set.", "warnings": ["Some of these results are doubtful; see the notes after them."], "dopant_density_in_1e14_per_cm2": 1.12, "segregation_energy_eV": {"from the interior of Si": {"r2SCAN": -1.6, "HSE06": -1.62}, "from the interior of TiSi": {"r2SCAN": -2.1, "HSE06": -2.34}}, "electron_barrier_shift_eV": {"r2SCAN": -0.11, "HSE06": -0.13}, "lowest_site_at_the_interface": {"relaxed_in": "r2SCAN", "place": "the interface", "sort": "as an interstitial", "height_over_the_boundary_A": -0.6, "neighbours": "6 Si at 2.38 to 2.52 Å and 1 Ti at 2.79 Å"}, "partition_energy_eV": {"inside TiSi less inside Si": {"r2SCAN": 0.49, "HSE06": 0.72}}, "barriers_eV": {"r2SCAN": {"clean": {"for electrons": 0.38, "for holes": 0.4}, "doped": {"for electrons": 0.27, "for holes": 0.51}}, "HSE06": {"clean": {"for electrons": 0.52, "for holes": 0.63}, "doped": {"for electrons": 0.39, "for holes": 0.76}}}, "at_a_lower_density_in_r2SCAN": {"dopant_density_in_1e14_per_cm2": 0.56, "segregation_energy_eV": {"from the interior of Si": -1.62, "from the interior of TiSi": -2.05}, "electron_barrier_shift_eV": -0.06, "neighbours_at_the_interface": "6 Si at 2.38 to 2.52 Å and 1 Ti at 2.80 Å"}, "over_all_sorts_of_site_in_r2SCAN": {"lowest_sort": {"at the interface": "in place of Si", "inside Si": "as an interstitial", "inside TiSi": "in place of Si"}, "segregation_energy_eV": {"from the interior of Si": -1.92, "from the interior of TiSi": -1.49}, "electron_barrier_shift_eV": 0.11}, "sites": [{"relaxed_in": "r2SCAN", "place": "the interior of Si", "sort": "as an interstitial", "height_over_the_boundary_A": -14.1, "neighbours": "10 Si at 2.41 to 2.77 Å", "counts_as_the_interface": false, "energy_eV": {"r2SCAN": 1.61}, "raises_the_upper_ends_levels_against_the_lowers_by_eV": {"r2SCAN": 0.39}}, {"relaxed_in": "r2SCAN", "place": "the interior of Si", "sort": "as an interstitial", "height_over_the_boundary_A": -12.7, "neighbours": "10 Si at 2.42 to 2.76 Å", "counts_as_the_interface": false, "energy_eV": {"r2SCAN": 1.6, "HSE06": 1.62}, "raises_the_upper_ends_levels_against_the_lowers_by_eV": {"r2SCAN": 0.38}}, {"relaxed_in": "r2SCAN", "place": "the first atomic layer of Si", "sort": "in place of Si", "height_over_the_boundary_A": -0.8, "neighbours": "6 Si at 2.24 to 3.06 Å and 2 Ti at 2.67 to 3.09 Å", "replaces_atom": 175, "counts_as_the_interface": true, "energy_eV": {"r2SCAN": -0.17}, "electron_barrier_shift_eV": {"r2SCAN": 0.14}}, {"relaxed_in": "r2SCAN", "place": "the interface", "sort": "as an interstitial", "height_over_the_boundary_A": -0.7, "neighbours": "6 Si at 2.31 to 2.57 Å and 2 Ti at 2.82 to 2.83 Å", "counts_as_the_interface": true, "energy_eV": {"r2SCAN": 0.1}, "electron_barrier_shift_eV": {"r2SCAN": -0.11}}, {"relaxed_in": "r2SCAN", "place": "the interface", "sort": "as an interstitial", "height_over_the_boundary_A": -0.6, "neighbours": "6 Si at 2.38 to 2.52 Å and 1 Ti at 2.79 Å", "counts_as_the_interface": true, "energy_eV": {"r2SCAN": 0.0, "HSE06": 0.0}, "electron_barrier_shift_eV": {"r2SCAN": -0.11, "HSE06": -0.13}}, {"relaxed_in": "r2SCAN", "place": "the interface", "sort": "as an interstitial", "height_over_the_boundary_A": -0.4, "neighbours": "3 Si at 2.30 to 2.52 Å and 3 Ti at 2.61 to 2.85 Å", "counts_as_the_interface": true, "energy_eV": {"r2SCAN": 0.06}, "electron_barrier_shift_eV": {"r2SCAN": 0.01}}, {"relaxed_in": "r2SCAN", "place": "the first atomic layer of Si", "sort": "in place of Si", "height_over_the_boundary_A": -0.4, "neighbours": "5 Si at 2.30 to 2.64 Å and 2 Ti at 2.81 to 2.89 Å", "replaces_atom": 126, "counts_as_the_interface": true, "energy_eV": {"r2SCAN": -0.32, "HSE06": -0.15}, "electron_barrier_shift_eV": {"r2SCAN": 0.11, "HSE06": 0.14}}, {"relaxed_in": "r2SCAN", "place": "the interface", "sort": "as an interstitial", "height_over_the_boundary_A": -0.4, "neighbours": "7 Si at 2.46 to 2.86 Å and 2 Ti at 2.61 to 2.88 Å", "counts_as_the_interface": true, "energy_eV": {"r2SCAN": 0.03, "HSE06": 0.0}, "electron_barrier_shift_eV": {"r2SCAN": -0.1, "HSE06": -0.12}}, {"relaxed_in": "r2SCAN", "place": "the interior of TiSi", "sort": "in place of Si", "height_over_the_boundary_A": 8.6, "neighbours": "2 Si at 2.29 to 2.30 Å and 7 Ti at 2.56 to 2.81 Å", "replaces_atom": 225, "counts_as_the_interface": false, "energy_eV": {"r2SCAN": 1.17}}, {"relaxed_in": "r2SCAN", "place": "the interior of TiSi", "sort": "as an interstitial", "height_over_the_boundary_A": 8.6, "neighbours": "4 Si at 2.32 to 2.44 Å and 4 Ti at 2.33 to 2.36 Å", "counts_as_the_interface": false, "energy_eV": {"r2SCAN": 2.1, "HSE06": 2.34}}, {"relaxed_in": "r2SCAN", "place": "the interior of TiSi", "sort": "as an interstitial", "height_over_the_boundary_A": 10.9, "neighbours": "4 Si at 2.31 to 2.45 Å and 4 Ti at 2.32 to 2.36 Å", "counts_as_the_interface": false, "energy_eV": {"r2SCAN": 2.1}}], "change_in_an_electrons_potential_energy": {"about": "In r²SCAN, with the dopant on that lowest site: the median over the other atoms in slices of 4 Å, against the deep atoms of Si.", "height_over_the_boundary_A": [-29, -26, -22, -18, -14, -10, -6, -2, 2, 6, 10, 14, 16], "eV": [0.0, 0.0, 0.0, 0.0, 0.0, 0.0, -0.01, 0.01, 0.09, 0.11, 0.11, 0.11, 0.11]}, "structures": {"about": "Cartesian positions in Å, both relaxed in r²SCAN. The doped one has the lowest site at the interface, and began from PET-MAD's relaxed structure. Atoms count from 1.", "cell": [[-7.6993, 0.0, 0.0], [-3.8496, -11.5489, 0.0], [0.0, 0.0, 59.9851]], "boundary_z": 36.85, "held_atoms": [1, 2, 9, 10, 17, 18, 25, 26, 33, 34, 41, 42, 49, 50, 51, 52, 53, 54, 55, 56, 57, 58, 59, 60, 201, 202, 203, 204, 205, 206, 208, 209, 235, 236, 237, 238, 239, 240, 242, 243], "clean": ["Si -3.858 -9.931 7.873", "Si -5.783 -1.884 9.159", "Si -9.633 -11.512 10.518", "Si -3.859 -3.852 11.878", "Si -3.859 -1.927 13.238", "Si -1.934 -5.774 14.599", "Si -1.934 -3.849 15.960", "Si -7.708 -7.699 17.322", "Si -3.858 -6.081 7.873", "Si -9.633 -9.583 9.159", "Si -9.633 -7.663 10.518", "Si -3.859 -0.001 11.878", "Si -7.708 -9.625 13.238", "Si -1.934 -1.924 14.599", "Si -5.784 -11.548 15.958", "Si -7.708 -3.849 17.321", "Si -7.708 -9.932 7.874", "Si -1.934 -1.884 9.160", "Si -5.783 -11.512 10.518", "Si -7.708 -3.851 11.878", "Si -7.708 -1.927 13.238", "Si -5.784 -5.774 14.599", "Si -5.784 -3.849 15.959", "Si -3.859 -7.699 17.322", "Si -7.708 -6.081 7.873", "Si -5.783 -9.584 9.159", "Si -5.783 -7.663 10.518", "Si -0.009 -0.001 11.878", "Si -3.859 -9.625 13.238", "Si -5.783 -1.924 14.598", "Si -9.633 -11.548 15.958", "Si -3.859 -3.849 17.321", "Si -7.708 -2.232 7.874", "Si -5.783 -5.734 9.159", "Si -5.783 -3.814 10.518", "Si -3.859 -7.701 11.877", "Si -3.859 -5.776 13.238", "Si -9.633 -9.622 14.599", "Si -9.633 -7.698 15.961", "Si -7.709 -11.548 17.319", "Si -3.858 -2.232 7.874", "Si -1.933 -5.734 9.159", "Si -1.934 -3.813 10.518", "Si -7.708 -7.701 11.877", "Si -7.708 -5.776 13.238", "Si -5.784 -9.622 14.599", "Si -5.784 -7.698 15.960", "Si -3.859 -11.548 17.318", "H -3.858 -11.405 7.670", "H -3.859 -9.365 6.500", "H -3.858 -5.515 6.500", "H -3.858 -7.554 7.671", "H -7.708 -9.365 6.501", "H -7.708 -11.405 7.671", "H -7.708 -7.554 7.670", "H -7.708 -5.514 6.500", "H -7.708 -3.705 7.672", "H -7.708 -1.666 6.501", "H -3.858 -1.666 6.501", "H -3.858 -3.705 7.672", "Si -7.708 -5.774 18.683", "Si -5.784 -9.627 20.043", "Si -5.783 -7.702 21.402", "Si -0.009 -0.003 22.768", "Si -3.858 -9.627 24.128", "Si -5.785 -1.927 25.503", "Si -5.781 -0.001 26.867", "Si -3.852 -3.879 28.206", "Si -7.708 -1.923 18.679", "Si -5.783 -5.774 20.045", "Si -5.784 -3.845 21.402", "Si -3.859 -7.702 22.764", "Si -3.860 -5.769 24.112", "Si -9.632 -9.630 25.491", "Si -9.638 -7.693 26.830", "Si -7.702 -11.546 28.231", "Si -3.859 -5.773 18.683", "Si -9.634 -9.626 20.043", "Si -9.633 -7.701 21.402", "Si -3.860 -0.003 22.767", "Si -7.709 -9.627 24.127", "Si -1.935 -1.923 25.498", "Si -5.781 -11.544 26.862", "Si -7.721 -3.861 28.213", "Si -3.859 -1.923 18.679", "Si -1.934 -5.773 20.044", "Si -1.934 -3.844 21.401", "Si -7.708 -7.703 22.762", "Si -7.708 -5.773 24.112", "Si -5.784 -9.626 25.488", "Si -5.784 -7.685 26.825", "Si -3.857 -11.543 28.232", "Si -7.709 -9.625 18.682", "Si -1.934 -1.922 20.039", "Si -1.934 -0.002 21.406", "Si -7.709 -3.843 22.763", "Si -7.708 -1.925 24.136", "Si -5.784 -5.766 25.470", "Si -5.787 -3.861 26.856", "Si -3.865 -7.692 28.187", "Si -3.859 -9.625 18.681", "Si -5.784 -1.923 20.040", "Si -5.785 -0.001 21.405", "Si -3.859 -3.842 22.761", "Si -3.861 -1.923 24.135", "Si -1.934 -5.775 25.467", "Si -1.935 -3.863 26.839", "Si -7.708 -7.675 28.177", "Si -3.834 -1.960 29.558", "Si -1.946 -5.809 30.969", "Si -1.917 -3.900 32.336", "Si -7.688 -7.703 33.789", "Si -7.536 -5.810 35.227", "Si -4.627 -9.305 37.504", "Si -7.704 -9.576 29.544", "Si -1.930 -1.958 30.955", "Si -5.820 -11.521 32.233", "Si -7.665 -3.937 33.686", "Si -7.725 -1.875 34.763", "Si -5.546 -5.709 36.749", "Si -7.713 -1.939 29.573", "Si -5.799 -5.791 30.933", "Si -5.770 -3.879 32.291", "Si -3.909 -7.658 33.743", "Si -3.757 -5.735 35.166", "Si -9.731 -9.607 36.410", "Si -3.865 -9.591 29.568", "Si -5.763 -1.968 30.894", "Si -9.607 -11.525 32.125", "Si -3.862 -3.886 33.678", "Si -3.902 -1.893 34.922", "Si -1.785 -5.181 36.422", "Si -3.862 -5.800 29.585", "Si -9.621 -9.547 30.902", "Si -9.637 -7.700 32.403", "Si -7.779 -11.535 33.571", "Si -7.758 -9.695 35.081", "Si -1.911 -1.661 36.153", "Si -7.728 -5.784 29.582", "Si -5.798 -9.578 30.922", "Si -5.808 -7.680 32.344", "Si -11.512 -11.526 33.430", "Si -3.900 -9.708 34.920", "Si -5.879 -1.820 36.225", "Si -10.914 -11.506 37.156", "Ti -4.500 -7.218 38.788", "Ti -10.299 -9.972 39.094", "Ti -1.637 -0.213 38.438", "Ti -7.243 -9.142 38.001", "Si -5.168 -9.632 39.776", "Si -9.566 -7.716 37.968", "Si -8.085 -11.374 38.860", "Ti -6.217 -5.627 41.394", "Ti -4.461 -8.285 41.789", "Ti -7.342 -10.124 41.067", "Ti -9.154 -7.418 40.612", "Si -3.677 -6.067 40.881", "Si -6.653 -7.752 40.055", "Si -9.891 -9.631 41.631", "Ti -6.252 -1.584 38.875", "Ti -4.589 -4.208 39.148", "Ti -7.573 -6.041 38.372", "Ti -1.547 -3.304 38.162", "Si -7.106 -3.908 39.760", "Si -3.768 -2.017 38.203", "Si -6.699 -3.687 37.422", "Si -2.442 -5.573 38.844", "Ti -4.274 -11.388 41.417", "Ti -6.360 -2.520 41.804", "Ti -1.608 -4.359 41.050", "Ti -3.332 -1.653 40.736", "Si -5.553 -0.270 40.892", "Si -0.796 -1.966 40.119", "Si -4.127 -3.877 41.646", "Si -5.817 -10.706 36.060", "Si -7.009 -7.982 42.409", "Ti -8.041 -3.951 44.092", "Ti -6.277 -6.632 44.466", "Ti -9.178 -8.443 43.778", "Ti -3.259 -5.760 43.397", "Si -8.807 -6.306 45.092", "Si -5.502 -4.405 43.543", "Si -8.435 -6.089 42.733", "Si -4.030 -7.981 44.320", "Ti -2.165 -2.271 46.767", "Ti -8.088 -4.965 47.145", "Ti -3.293 -6.780 46.456", "Ti -5.072 -4.099 46.066", "Si -2.927 -4.641 47.770", "Si -7.316 -2.735 46.230", "Si -2.535 -4.412 45.436", "Si -5.842 -6.319 47.005", "Ti -3.985 -0.604 49.421", "Ti -2.210 -3.310 49.804", "Ti -5.107 -5.107 49.157", "Ti -6.876 -2.434 48.763", "Si -4.719 -2.963 50.497", "Si -1.430 -1.076 48.913", "Si -4.356 -2.752 48.125", "Si -7.660 -4.658 49.681", "Ti -9.635 -10.484 52.133", "Ti -4.007 -1.614 52.528", "Ti -6.910 -3.435 51.829", "Ti -0.989 -0.756 51.433", "Si -6.541 -1.296 53.156", "Si -7.087 -10.945 51.591", "Si -6.147 -1.068 50.814", "Si -1.759 -2.974 52.371", "Si -4.125 -10.956 53.485", "Si -1.207 -2.220 42.437", "Ti -6.129 -9.712 44.083", "Ti -0.489 -0.851 44.480", "Ti -3.399 -2.672 43.774", "Ti -9.024 -11.529 43.401", "Si -3.029 -0.530 45.101", "Si -3.569 -10.170 43.543", "Si -2.627 -0.305 42.766", "Si -5.946 -2.209 44.328", "Ti -7.948 -8.043 46.763", "Ti -6.158 -10.738 47.150", "Ti -5.216 -1.004 46.460", "Ti -10.848 -9.870 46.065", "Si -8.703 -10.412 47.772", "Si -5.394 -8.511 46.228", "Si -8.310 -10.184 45.439", "Si -7.762 -0.543 47.011", "Ti -9.760 -6.379 49.422", "Ti -7.983 -9.082 49.804", "Ti -10.882 -10.882 49.160", "Ti -4.953 -8.207 48.763", "Si -10.494 -8.737 50.497", "Si -7.205 -6.851 48.911", "Si -10.134 -8.525 48.124", "Si -5.734 -10.431 49.683", "Ti -3.860 -4.710 52.133", "Ti -9.781 -7.388 52.528", "Ti -4.986 -9.209 51.829", "Ti -6.764 -6.531 51.433", "Si -4.616 -7.071 53.156", "Si -9.012 -5.170 51.591", "Si -4.222 -6.841 50.812", "Si -7.533 -8.748 52.371", "Si -6.050 -5.181 53.485"], "doped": ["Si -3.858 -9.931 7.833", "Si -5.783 -1.884 9.119", "Si -9.630 -11.512 10.478", "Si -3.855 -3.851 11.839", "Si -3.853 -1.926 13.199", "Si -1.927 -5.774 14.562", "Si -1.925 -3.849 15.922", "Si -7.699 -7.699 17.286", "Si -3.858 -6.081 7.833", "Si -9.633 -9.583 9.118", "Si -9.630 -7.662 10.478", "Si -3.855 -0.001 11.839", "Si -7.703 -9.625 13.199", "Si -1.927 -1.924 14.561", "Si -5.775 -11.547 15.921", "Si -7.699 -3.849 17.284", "Si -7.708 -9.932 7.833", "Si -1.934 -1.884 9.119", "Si -5.781 -11.512 10.478", "Si -7.704 -3.851 11.839", "Si -7.703 -1.926 13.199", "Si -5.777 -5.774 14.561", "Si -5.775 -3.848 15.922", "Si -3.850 -7.698 17.286", "Si -7.708 -6.081 7.832", "Si -5.783 -9.583 9.118", "Si -5.780 -7.663 10.478", "Si -0.005 -0.001 11.839", "Si -3.853 -9.625 13.199", "Si -5.777 -1.924 14.560", "Si -9.624 -11.547 15.920", "Si -3.849 -3.849 17.284", "Si -7.708 -2.232 7.834", "Si -5.783 -5.734 9.118", "Si -5.780 -3.814 10.478", "Si -3.855 -7.700 11.838", "Si -3.853 -5.776 13.200", "Si -9.627 -9.622 14.561", "Si -9.625 -7.698 15.924", "Si -7.699 -11.548 17.282", "Si -3.858 -2.232 7.833", "Si -1.933 -5.733 9.118", "Si -1.931 -3.813 10.478", "Si -7.705 -7.700 11.838", "Si -7.703 -5.776 13.200", "Si -5.777 -9.622 14.561", "Si -5.775 -7.698 15.923", "Si -3.849 -11.548 17.282", "H -3.858 -11.404 7.630", "H -3.859 -9.365 6.460", "H -3.858 -5.515 6.460", "H -3.858 -7.554 7.630", "H -7.708 -9.365 6.460", "H -7.708 -11.405 7.630", "H -7.708 -7.554 7.629", "H -7.708 -5.514 6.459", "H -7.708 -3.705 7.632", "H -7.708 -1.666 6.461", "H -3.858 -1.666 6.460", "H -3.858 -3.705 7.631", "Si -7.697 -5.773 18.647", "Si -5.771 -9.627 20.007", "Si -5.768 -7.702 21.366", "Si 0.006 -0.003 22.735", "Si -3.840 -9.627 24.094", "Si -5.767 -1.926 25.473", "Si -5.758 0.003 26.835", "Si -3.832 -3.884 28.174", "Si -7.697 -1.923 18.643", "Si -5.771 -5.773 20.010", "Si -5.770 -3.844 21.368", "Si -3.843 -7.702 22.729", "Si -3.842 -5.770 24.078", "Si -9.613 -9.629 25.457", "Si -9.618 -7.693 26.800", "Si -7.679 -11.544 28.201", "Si -3.847 -5.773 18.647", "Si -9.621 -9.626 20.007", "Si -9.619 -7.700 21.367", "Si -3.845 -0.002 22.734", "Si -7.691 -9.626 24.092", "Si -1.918 -1.923 25.467", "Si -5.760 -11.540 26.829", "Si -7.701 -3.865 28.181", "Si -3.847 -1.923 18.644", "Si -1.922 -5.772 20.009", "Si -1.919 -3.844 21.367", "Si -7.692 -7.703 22.726", "Si -7.691 -5.774 24.078", "Si -5.766 -9.624 25.453", "Si -5.763 -7.685 26.794", "Si -3.836 -11.534 28.198", "Si -7.697 -9.625 18.646", "Si -1.922 -1.922 20.005", "Si -1.920 -0.002 21.372", "Si -7.694 -3.843 22.730", "Si -7.691 -1.924 24.104", "Si -5.766 -5.767 25.436", "Si -5.768 -3.863 26.824", "Si -3.844 -7.691 28.159", "Si -3.847 -9.625 18.645", "Si -5.772 -1.922 20.005", "Si -5.770 -0.001 21.371", "Si -3.843 -3.841 22.728", "Si -3.844 -1.923 24.103", "Si -1.917 -5.777 25.433", "Si -1.915 -3.866 26.806", "Si -7.687 -7.676 28.146", "Si -3.807 -1.963 29.521", "Si -1.923 -5.811 30.944", "Si -1.863 -3.895 32.299", "Si -7.676 -7.690 33.794", "Si -7.469 -5.802 35.242", "Si -4.685 -9.357 37.539", "Si -7.680 -9.573 29.518", "Si -1.899 -1.958 30.914", "Si -5.801 -11.526 32.199", "Si -7.621 -3.938 33.675", "Si -7.700 -1.873 34.748", "Si -5.439 -5.714 36.775", "Si -7.689 -1.933 29.528", "Si -5.778 -5.797 30.910", "Si -5.750 -3.871 32.248", "Si -3.886 -7.655 33.716", "Si -3.710 -5.628 35.136", "Si -9.691 -9.678 36.406", "Si -3.844 -9.586 29.544", "Si -5.741 -1.967 30.847", "Si -9.572 -11.531 32.083", "Si -3.826 -3.840 33.598", "Si -3.885 -1.889 34.904", "Si -1.705 -5.035 36.373", "Si -3.841 -5.802 29.560", "Si -9.597 -9.543 30.877", "Si -9.609 -7.699 32.387", "Si -7.757 -11.538 33.543", "Si -7.760 -9.702 35.050", "Si -1.890 -1.671 36.136", "Si -7.706 -5.788 29.554", "Si -5.776 -9.572 30.904", "Si -5.804 -7.679 32.340", "Si -11.482 -11.556 33.372", "Si -3.933 -9.779 34.889", "Si -5.861 -1.839 36.221", "Si -10.935 -11.526 37.133", "Ti -4.480 -7.235 38.775", "Ti -10.290 -9.993 39.090", "Ti -1.638 -0.239 38.440", "Ti -7.281 -9.158 38.008", "Si -5.172 -9.648 39.792", "Si -9.559 -7.713 37.956", "Si -8.083 -11.391 38.867", "Ti -6.218 -5.632 41.391", "Ti -4.462 -8.288 41.787", "Ti -7.350 -10.132 41.068", "Ti -9.162 -7.422 40.606", "Si -3.673 -6.070 40.873", "Si -6.656 -7.751 40.043", "Si -9.898 -9.641 41.629", "Ti -6.256 -1.588 38.864", "Ti -4.589 -4.230 39.133", "Ti -7.557 -6.038 38.339", "Ti -1.541 -3.277 38.164", "Si -7.106 -3.912 39.756", "Si -3.775 -2.029 38.203", "Si -6.694 -3.695 37.423", "Si -2.418 -5.558 38.836", "Ti -4.277 -11.397 41.426", "Ti -6.361 -2.529 41.803", "Ti -1.605 -4.361 41.057", "Ti -3.335 -1.658 40.738", "Si -5.559 -0.278 40.890", "Si -0.792 -1.973 40.134", "Si -4.129 -3.884 41.641", "Si -5.843 -10.731 36.041", "Si -7.009 -7.986 42.400", "Ti -8.041 -3.958 44.093", "Ti -6.282 -6.637 44.463", "Ti -9.180 -8.446 43.771", "Ti -3.259 -5.765 43.393", "Si -8.810 -6.311 45.090", "Si -5.503 -4.410 43.541", "Si -8.436 -6.095 42.730", "Si -4.032 -7.984 44.319", "Ti -2.166 -2.275 46.767", "Ti -8.090 -4.967 47.144", "Ti -3.296 -6.782 46.455", "Ti -5.074 -4.102 46.065", "Si -2.929 -4.643 47.769", "Si -7.317 -2.738 46.230", "Si -2.537 -4.416 45.433", "Si -5.844 -6.321 47.004", "Ti -3.985 -0.606 49.422", "Ti -2.212 -3.311 49.803", "Ti -5.109 -5.109 49.156", "Ti -6.876 -2.436 48.762", "Si -4.720 -2.964 50.497", "Si -1.431 -1.078 48.913", "Si -4.357 -2.754 48.124", "Si -7.660 -4.659 49.681", "Ti -9.635 -10.484 52.133", "Ti -4.007 -1.614 52.528", "Ti -6.910 -3.435 51.829", "Ti -0.989 -0.756 51.433", "Si -6.541 -1.296 53.156", "Si -7.087 -10.945 51.591", "Si -6.147 -1.069 50.813", "Si -1.759 -2.974 52.371", "Si -4.125 -10.956 53.485", "Si -1.209 -2.225 42.446", "Ti -6.132 -9.714 44.081", "Ti -0.490 -0.854 44.482", "Ti -3.403 -2.676 43.773", "Ti -9.027 -11.533 43.401", "Si -3.032 -0.533 45.102", "Si -3.571 -10.172 43.545", "Si -2.631 -0.309 42.767", "Si -5.949 -2.215 44.326", "Ti -7.948 -8.046 46.762", "Ti -6.160 -10.741 47.150", "Ti -5.218 -1.007 46.459", "Ti -10.850 -9.872 46.065", "Si -8.704 -10.415 47.772", "Si -5.396 -8.514 46.227", "Si -8.312 -10.187 45.438", "Si -7.764 -0.545 47.011", "Ti -9.760 -6.381 49.421", "Ti -7.984 -9.084 49.804", "Ti -10.883 -10.883 49.159", "Ti -4.954 -8.208 48.762", "Si -10.495 -8.738 50.497", "Si -7.206 -6.853 48.910", "Si -10.135 -8.527 48.125", "Si -5.734 -10.432 49.683", "Ti -3.860 -4.710 52.133", "Ti -9.781 -7.388 52.528", "Ti -4.986 -9.209 51.829", "Ti -6.764 -6.531 51.433", "Si -4.616 -7.071 53.156", "Si -9.012 -5.170 51.591", "Si -4.223 -6.842 50.812", "Si -7.533 -8.748 52.371", "Si -6.050 -5.181 53.485", "Cu -3.523 -7.764 36.207"]}, "notes_on_the_results": {"warnings": ["At the interface r²SCAN puts Cu 0.32 eV lower in place of Si, so the main values aren't those of its lowest site.", "In r²SCAN a site at the interface is only 0.06 eV over the interface's lowest and gives a shift of +0.01 eV, so the shift hangs on which is taken.", "Inside TiSi, r²SCAN puts Cu 0.92 eV lower in place of Si, so the main value from there isn't counted from its lowest site."]}, "run_times": ["r²SCAN relaxation in our DFT code, 43 runs (243 to 244 atoms): 284 to 959 s each on 16 vCPUs (AMD EPYC, Intel Xeon).", "search of the dopant's sites with the learned potential PET-MAD (243 atoms): 1,338 s on 16 vCPUs (AMD EPYC).", "r²SCAN single point in our DFT code, 15 runs (2 to 244 atoms): 3 to 596 s each on 16 vCPUs (AMD EPYC).", "r²SCAN relaxation in our DFT code, 6 runs (244 to 487 atoms): 521 to 1,154 s each on 32 vCPUs (AMD EPYC).", "r²SCAN single point in our DFT code, 16 runs (243 to 487 atoms): 267 to 759 s each on 32 vCPUs (AMD EPYC).", "HSE06 single point in our DFT code, 6 runs (243 to 244 atoms): 233 to 448 s each on 60 vCPUs (AMD EPYC, Intel Xeon).", "HSE06 single point in our DFT code, 6 runs (243 to 244 atoms): 135 to 199 s each on 32 vCPUs (AMD EPYC).", "HSE06 single point in our DFT code (2 atoms): 7 s on 16 vCPUs (AMD EPYC).", "r²SCAN band edges of a bulk crystal in our DFT code, 2 runs (2 atoms): 5 s each on 16 vCPUs (AMD EPYC).", "HSE06 band edges of a bulk crystal in our DFT code (2 atoms): 7 s on 16 vCPUs (AMD EPYC)."]}